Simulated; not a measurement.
{"formula": "Ti(AsO4)F", "space_group": "C2/c", "property": "Seebeck coefficient against doping and temperature", "of": {"carriers": "electrons"}, "method": {"name": "Boltzmann equation at a constant relaxation time, on r²SCAN's bands with spin–orbit coupling", "program": "The DFT code and BoltzTraP2 26.3.1", "known_error": "In our only tests with gaps over 1 eV in r²SCAN, on three oxides and TiCoSb, whose gaps reach 2.2 eV, it fell short of all 14 measured coefficients, typically by a third."}, "notes": ["BoltzTraP2 interpolated the bands from 170 k-points that symmetry leaves distinct, and misses further points near the edges by about 1 meV.", "Each mass is that of one parabolic band with as many electrons and the same conductivity or Seebeck coefficient.", "The values without an axis are for grains of all orientations side by side. In so low a symmetry the axes are the conductivity's principal ones, which are found anew at each doping and temperature.", "While one sign of carrier conducts, the coefficient depends on how the relaxation time changes with energy, and not on its length. The second set of values has scattering in proportion to the density of states, which in doped crystals missed measurements by more, nearly always falling short, and sometimes had the wrong sign.", "Doping only moves the Fermi level in the static crystal's bands, which is crude at 10²¹ per cm³. Phonon drag and polarons are left out, and whether the crystal can be so doped or so heated isn't calculated.", "The remaining notes are on the crystal's structure and ground state.", "In a wide-gap oxide of Ti, V, Nb, Ta, Mo or W, the gap in r²SCAN is typically 0 to 15% below the measured edge of absorption, by our tests."], "caution": "Some of these results are doubtful; see the notes after them.", "structure": {"cell": {"a": 7.58, "b": 7.289, "c": 7.474, "beta": 119.65}, "sites": [["Ti", "4c", 0.25, 0.25, 0], ["As", "4e", 0, 0.1342, 0.25], ["O", "8f", 0.1156, 0.2702, 0.1589], ["O", "8f", 0.1716, -0.0007, 0.9412], ["F", "4e", 0, 0.6797, 0.25]], "relaxed_in": "r²SCAN", "starting_structure": "a guess, made by putting other elements into another crystal's structure, and relaxing or resizing it with learned potentials"}, "values": {"net_doping_per_cm3": [1e+18, 1e+19, 1e+20, 1e+21], "seebeck_coefficient_microvolt_per_K": {"300 K": [-687, -489, -296, -124], "600 K": [-780, -582, -384, -192], "900 K": [-834, -636, -437, -242]}, "seebeck_coefficient_with_scattering_by_density_of_states_microvolt_per_K": {"300 K": [-580, -383, -196, -53], "600 K": [-705, -507, -310, -125], "900 K": [-773, -575, -377, -184]}, "seebeck_coefficient_by_axis_microvolt_per_K": {"best conducting": {"300 K": [-678, -481, -288, -117], "600 K": [-773, -575, -377, -186], "900 K": [-826, -628, -429, -234]}, "second": {"300 K": [-672, -475, -282, -145], "600 K": [-800, -602, -404, -209], "900 K": [-853, -654, -456, -260]}, "third": {"300 K": [-720, -522, -327, -113], "600 K": [-768, -570, -372, -180], "900 K": [-822, -624, -425, -230]}}, "conductivity_over_relaxation_time_1e18_per_ohm_m_s": {"300 K": [0.0091, 0.091, 0.88, 7.1], "600 K": [0.0049, 0.049, 0.48, 4.2], "900 K": [0.0029, 0.029, 0.29, 2.7]}, "conductivity_over_relaxation_time_by_axis_1e18_per_ohm_m_s": {"best conducting": {"300 K": [0.013, 0.12, 1.2, 9.2], "600 K": [0.0063, 0.063, 0.62, 5.3], "900 K": [0.0037, 0.037, 0.36, 3.3]}, "second": {"300 K": [0.008, 0.08, 0.76, 6.5], "600 K": [0.0045, 0.045, 0.44, 4.0], "900 K": [0.003, 0.03, 0.29, 2.8]}, "third": {"300 K": [0.0068, 0.068, 0.68, 5.6], "600 K": [0.0038, 0.038, 0.38, 3.2], "900 K": [0.0022, 0.022, 0.22, 1.9]}}, "fermi_level_above_the_conduction_band_bottom_eV": {"300 K": [-0.13, -0.08, -0.01, 0.06], "600 K": [-0.36, -0.24, -0.12, 0.01], "900 K": [-0.6, -0.43, -0.25, -0.06]}, "conductivity_mass_in_electron_masses": {"300 K": [3.1, 3.1, 3.2, 4.0], "600 K": [5.8, 5.8, 5.9, 6.8], "900 K": [9.6, 9.6, 9.7, 11]}, "seebeck_mass_in_electron_masses": {"300 K": [4.5, 4.5, 4.6, 4.7], "600 K": [4.6, 4.6, 4.6, 4.5], "900 K": [4.7, 4.7, 4.6, 4.6]}, "highest_power_factor_over_relaxation_time_1e10_W_per_m_K2_s": {"300 K": 12, "600 K": 15, "900 K": 16}, "doping_at_that_power_factor_per_cm3": {"300 K": 6e+20, "600 K": 1e+21, "900 K": 1e+21}, "seebeck_coefficient_at_that_power_factor_microvolt_per_K": {"300 K": -165, "600 K": -192, "900 K": -242}, "gap_of_these_bands_eV": 3.26}, "ground_state": {"method": "r²SCAN", "program": "dft", "energy_above_hull_meV_per_atom": 0, "magnetic_order": "none"}, "notes_on_the_results": {"notes": ["The bands have a gap of 3.26 eV, against a gap of 3.26 eV without spin–orbit coupling.", "Within 0.3 eV of their bottom, the conduction bands have minima at the zone-boundary point k = (0, 1, 0) (one valley), at the zone-boundary point k = (0.5, 0.5, −0.5) (2 valleys, 0.03 eV higher), at the zone-boundary point k = (0.5, 0.5, −0.5) (2 valleys, 0.18 eV higher), at a point near k = (0.29, 0.18, −0.25) (4 valleys, 0.25 eV higher) and further off at other points. Here k is in the reciprocal axes of the conventional cell. Valleys with a barrier of under 15 meV between them count as one.", "The highest power factor is sought among the dopings of 10¹⁷ to 10²¹ per cm³ that give the coefficient the carriers' own sign, and leave the Fermi level within 0.5 eV of the gap. At 600 and 900 K it is still rising at one of those limits."]}, "run_times": {"this_property": ["r²SCAN+SOC single point with band energies, 2 runs (14 atoms, 63 k-points): 18 s (bands at 63 k-points) and 30 s (bands at 147 k-points) on 16 vCPUs (Intel Xeon).", "BoltzTraP2, band interpolation and Boltzmann transport (14 atoms, 15 bands, 170 irreducible k-points): 6 s on 4 vCPUs (Intel Xeon).", "BoltzTraP2, band interpolation and search for valleys (14 atoms, 15 bands, 170 irreducible k-points): 3 s on 4 vCPUs (Intel Xeon).", "Together these used 13 vCPU-minutes."]}}